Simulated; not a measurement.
{"formula": "Ba8Sb4H2O", "space_group": "I4/mmm", "property": "band gap", "method": {"name": "HSE06, without phonons or spin–orbit coupling, but for the values that name the coupling", "program": "dft", "known_error": "In our tests on 150 semiconductors to which it gave 1 to 4 eV, HSE06 missed the measured gap by 0.3 eV on average, and was up to about 1 eV too narrow in ionic ones."}, "notes": ["The change that spin–orbit coupling makes to the gap is from HSE06 made self-consistent with it.", "In our tests on 16 gaps under 4 eV, HSE06 with the coupling was 0.2 eV narrower than measured on average, and it can be 1 eV narrower in an ionic crystal.", "Coordinates of k are in the reciprocal axes of the conventional cell."], "values": {"band_gap_eV": 1.14, "gap_type": "direct", "valence_top_at": "zone-boundary point k = (0, 0, 1)", "conduction_bottom_at": "zone-boundary point k = (0, 0, 1)", "least_direct_gap_eV": 1.14, "band_gap_with_spin_orbit_eV": 0.94, "least_direct_gap_with_spin_orbit_eV": 0.94}, "structure": {"cell": {"a": 5.182, "c": 37.761}, "sites": [["Ba", "4c", 0, 0.5, 0], ["Ba", "4d", 0, 0.5, 0.25], ["Ba", "4e", 0, 0, 0.0846], ["Ba", "4e", 0, 0, 0.3407], ["Sb", "4e", 0, 0, 0.1798], ["Sb", "4e", 0, 0, 0.433], ["O", "2a", 0, 0, 0], ["H", "4e", 0, 0, 0.2711]], "relaxed_in": "r²SCAN+rVV10", "starting_structure": "a calculated one from the Materials Project"}, "ground_state": {"method": "r²SCAN+rVV10", "program": "dft", "energy_above_hull_meV_per_atom": 6, "band_gap_eV": 0.9, "band_gap_with_spin_orbit_eV": 0.72, "magnetic_order": "none"}, "run_times": {"this_property": ["HSE06 single point with band energies (15 atoms, 49 k-points, bands at 3 k-points): 30 s on 32 vCPUs (AMD EPYC).", "HSE06 single point with band energies (15 atoms, 25 k-points, bands at 1 k-point): 26 s on 16 vCPUs (AMD EPYC).", "HSE06+SOC single point with band energies (15 atoms, 25 k-points, bands at 1 k-point): 4.6 min on 16 vCPUs (AMD EPYC).", "Together these used 96 vCPU-minutes."]}}